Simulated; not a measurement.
{"formula": "K4NaCuO2S", "space_group": "P4/mmm", "property": "orbital make-up of the electronic states", "method": {"name": "r²SCAN+rVV10, with Löwdin's projections of the states", "program": "our DFT code", "known_error": "In our tests on 61 crystals, our DFT code and VASP agreed within 0.05 eV on a centre and 1 point on a share nine times in ten, but another choice of orbitals often changes a share by 10 to 60% of itself, and typically moves a centre by 0.1 eV, or by 0.3 for an early metal's d and 0.7 for a metal's p."}, "notes": ["Our DFT code projects the states on free atoms' orbitals, made orthogonal by Löwdin's method, and our own script averages over energy, so counts and shares are approximate.", "A shell's centre is the mean energy of the middle 80% of its filled states, over all its element's atoms, and its marks are the means around their 10% and 90% points. Its count includes its share of the bonds, so a formally empty shell has one too.", "What a shell has below the lowest energy that is counted, as in the 2s bands of N, O and F, is left out, so its count can be short.", "Energies are from the valence-band top, and states are counted down to −12 eV, or −17 for K 3p. A shell may have gaps between its marks, so its centre is a mean and needn't be a level. Weight in a distant band can pull a mark far out, and the centre too.", "The shares of the highest filled and the lowest empty state are means over any states that are degenerate with them. Those within 0.3 eV can differ, since a flatter band nearby can outweigh that state.", "The remaining notes are on the crystal's structure and ground state.", "r²SCAN binds monovalent Cu in oxides too weakly against divalent Cu and the metal, by about 0.1 eV for each Cu atom in our test against measurement. So it makes Cu₂O unstable against CuO and Cu, though the real one is stable.", "r²SCAN+rVV10 puts Cu's and Ag's filled d levels too high, so such a compound's gap is typically 0.6 to 1.1 eV too narrow, and can close."], "caution": "Some of these results are doubtful; see the notes after them.", "structure": {"cell": {"a": 5.275, "c": 7.992}, "sites": [["K", "4i", 0, 0.5, 0.2447], ["Na", "1a", 0, 0, 0], ["Cu", "1b", 0, 0, 0.5], ["O", "2g", 0, 0, 0.277], ["S", "1c", 0.5, 0.5, 0]], "relaxed_in": "r²SCAN+rVV10", "starting_structure": "a calculated one from the Open Quantum Materials Database"}, "values": {"filled_shells": {"K 3p": {"electrons_per_atom": 5.9, "centre_eV": -13.8, "lower_mark_eV": -14.0, "upper_mark_eV": -13.5}, "Cu 3d": {"electrons_per_atom": 9.5, "centre_eV": -1.83, "lower_mark_eV": -3.5, "upper_mark_eV": -0.2}, "O 2p": {"electrons_per_atom": 5.3, "centre_eV": -2.26, "lower_mark_eV": -4.0, "upper_mark_eV": -0.2}, "S 3p": {"electrons_per_atom": 5.3, "centre_eV": -1.32, "lower_mark_eV": -1.5, "upper_mark_eV": -1.2}}, "shares_within_0.3_eV_of_the_valence_band_top_percent": {"O 2p": 51, "Cu 3d": 44, "S 3p": 1, "the rest": 4}, "shares_within_0.3_eV_of_the_conduction_band_bottom_percent": {"O 2p": 9, "Cu 3d": 6, "S 3p": 3, "the rest": 82}, "shares_of_the_highest_filled_state_percent": {"O 2p": 56, "Cu 3d": 40, "S 3p": 2, "the rest": 3}, "shares_of_the_lowest_empty_state_percent": {"Cu 3d": 17, "O 2p": 6, "the rest": 77}}, "ground_state": {"method": "r²SCAN+rVV10", "program": "our DFT code", "energy_above_hull_meV_per_atom": 38, "magnetic_order": "none"}, "notes_on_the_results": {"notes": ["The highest energy at which K 3p holds most of the states is −13.39 eV, and the next band begins 2.35 eV above that.", "The rest of the states lies in shells that aren't named, such as most elements' outer s, or in no orbital, as between the atoms. At the conduction-band bottom it is so large that the named shells are a poor description. Most metals' empty p shells aren't projected on, so their neighbours' counts and shares take in part of that weight."]}, "run_times": {"this_property": ["Our DFT code, r²SCAN+rVV10 single point with density of states (9 atoms, 100 k-points, 847-point k-mesh for the density of states): 7 s on 16 vCPUs (AMD EPYC)."]}}